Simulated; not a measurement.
{"formula": "La2CuAu3Al4", "space_group": "P-4m2", "property": "orbital make-up of the electronic states", "method": {"name": "r²SCAN, with Löwdin's projections of the states", "program": "our DFT code", "known_error": "In our tests on 61 crystals, our DFT code and VASP agreed within 0.05 eV on a centre and 1 point on a share nine times in ten, but another choice of orbitals often changes a share by 10 to 60% of itself, and typically moves a centre by 0.1 eV, or by 0.3 for an early metal's d and 0.7 for a metal's p."}, "notes": ["Our DFT code projects the states on free atoms' orbitals, made orthogonal by Löwdin's method, and our own script averages over energy, so counts and shares are approximate.", "A shell's centre is the mean energy of the middle 80% of its filled states, over all its element's atoms, and its marks are the means around their 10% and 90% points. Its count includes its share of the bonds, so a formally empty shell has one too.", "Energies are from the Fermi level, and states are counted down to −12 eV, or −17 for La 5d and Al 3p. A shell may have gaps between its marks, so its centre is a mean and needn't be a level. Weight in a distant band can pull a mark far out, and the centre too.", "Densities of states are of both spins, and are converged to about 5%, except beside narrow peaks and in dips. Those at the Fermi level are averaged over about 0.1 eV, so beside a steep edge they take in its tail.", "The rest of the states lies in shells that aren't named, such as most elements' outer s, or in no orbital, as between the atoms. Most metals' empty p shells aren't projected on, so their neighbours' counts and shares take in part of that weight.", "The d shell of La is wide enough to take in part of the neighbours' states, so its weight in the filled states and at the Fermi level can be too high.", "The f shell of La is empty in the free atom, so its count is mixed in from other states, and its weight in the filled states and at the Fermi level depends much on the projection.", "These states are calculated without spin–orbit coupling, which would split Au 5d."], "values": {"filled_shells": {"La 5d": {"electrons_per_atom": 2.2, "centre_eV": -2.24, "lower_mark_eV": -6.5, "upper_mark_eV": -0.2}, "La 4f": {"electrons_per_atom": 0.1, "centre_eV": -1.9, "lower_mark_eV": -5.6, "upper_mark_eV": -0.2}, "Cu 3d": {"electrons_per_atom": 9.7, "centre_eV": -3.07, "lower_mark_eV": -3.6, "upper_mark_eV": -2.4}, "Au 5d": {"electrons_per_atom": 9.5, "centre_eV": -5.47, "lower_mark_eV": -6.3, "upper_mark_eV": -4.3}, "Al 3p": {"electrons_per_atom": 2.3, "centre_eV": -2.82, "lower_mark_eV": -6.6, "upper_mark_eV": -0.4}}, "states_at_the_fermi_level_per_eV_per_atom": 0.56, "mean_states_per_eV_per_atom_in_ranges_from_the_fermi_level": {"−1.5 to 0 eV": 0.56, "−0.3 to 0 eV": 0.54, "0 to 0.3 eV": 0.49, "0 to 1.5 eV": 0.36}, "shares_at_the_fermi_level_percent": {"La 5d": 39, "Al 3p": 38, "Au 5d": 6, "La 4f": 3, "Cu 3d": 2, "the rest": 12}, "states_at_the_fermi_level_per_eV_per_atom_of_its_element": {"La 5d": 1.07, "La 4f": 0.093, "Cu 3d": 0.14, "Au 5d": 0.11, "Al 3p": 0.53}}, "structure": {"cell": {"a": 4.408, "c": 10.468}, "sites": [["La", "2g", 0, 0.5, 0.2453], ["Cu", "1a", 0, 0, 0], ["Au", "1b", 0.5, 0.5, 0], ["Au", "2g", 0, 0.5, 0.632], ["Al", "1c", 0.5, 0.5, 0.5], ["Al", "1d", 0, 0, 0.5], ["Al", "2g", 0, 0.5, 0.8768]], "relaxed_in": "r²SCAN", "starting_structure": "a calculated one from the Alexandria database"}, "ground_state": {"method": "r²SCAN", "program": "our DFT code", "energy_above_hull_meV_per_atom": 3, "magnetic_order": "none"}, "notes_on_the_results": {"notes": ["Within 1.5 eV of the Fermi level the density of states, per eV and atom and averaged over about 0.1 eV, is highest (0.71) at −0.50 eV. It stays above half of that from −1.48 to +0.62 eV. Within 1.5 eV of the Fermi level it is lowest (0.27) at +1.30 eV."]}, "run_times": {"this_property": ["Our DFT code, r²SCAN single point with density of states (10 atoms, 256 k-points, 1,575-point k-mesh for the density of states): 27 s on 16 vCPUs (AMD EPYC)."]}}